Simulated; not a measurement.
{"formula": "CaTaO2N", "space_group": "Pmc2_1", "property": "the band gap in the modified Becke–Johnson potential, a semilocal stand-in for a hybrid", "method": {"name": "the mBJ potential, starting from the crystal as relaxed in r²SCAN", "program": "VASP 6.6.1", "run_in": "mBJ", "in_general": "Tran and Blaha's potential (2009) is made for gaps. It is self-consistent on the ground state's structure and magnetic order, without spin–orbit coupling. In our tests against measured gaps, it erred by 0.2 eV without bias for 29 common s–p semiconductors, where r²SCAN was 0.55 too low. mBJ averaged 0.7 too low for wide-gap insulators, 0.4 for empty d shells and 1.3 for copper(I). Open d shells can be far off. VASP gives the potential and its levels, and our own scripts find the band edges.", "caveats": ["The authors of mBJ fitted its two parameters to the measured band gaps of 23 solids, and this crystal may have been among them.", "The real crystal has O and N mixed. This is an ordered model of it."]}, "structure": {"cell": {"a": 7.788, "b": 5.559, "c": 5.667}, "sites": [["Ca", "2a", 0, 0.2352, 0], ["Ca", "2b", 0.5, 0.2565, 0.0825], ["Ta", "4c", 0.2543, 0.2645, 0.5469], ["O", "2a", 0, 0.329, 0.5475], ["O", "2b", 0.5, 0.1531, 0.5026], ["O", "4c", 0.2034, 0.0378, 0.2348], ["N", "4c", 0.2953, 0.4643, 0.8154]], "relaxed_in": "r²SCAN", "starting_structure": "a calculated one from the Materials Project"}, "values": {"band_gap_in_mBJ_in_eV": 2.58, "excess_of_the_least_direct_gap_over_the_band_gap_in_mBJ_in_eV": 0.05}, "notes_on_the_results": {"notes": ["Band gap in mBJ, by VASP, on the structure that r²SCAN gave: 2.58 eV, indirect, from the zone-boundary point k = (0.5, 0, 0) to Γ. The least direct gap is 2.62 eV, at Γ. Here k is in the reciprocal axes of the conventional cell.", "The potential's strength c, which follows from the cell's mean of |∇ρ|/ρ, is 1.39. Becke and Johnson's own potential has c = 1.", "Band gap in r²SCAN itself, by our DFT code in the ground state: 2.01 eV, indirect, from the zone-boundary point k = (0.5, 0, 0) to Γ."]}, "run_times": {"this_calculation": ["VASP, mBJ ground state and band-edge search (20 atoms, 36 k-points): 5.4 min on 16 vCPUs (AMD EPYC)."]}}